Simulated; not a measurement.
{"formula": "Sr9Pb3N2", "space_group": "P-3m1", "property": "Bader charges", "method": {"name": "r²SCAN, with Bader's analysis of the density", "program": "our DFT code", "known_error": "In our tests on over 100 crystals, our DFT code's and VASP's mean charges of an element differed by 0.01 e in the median, and by about 0.3 e at most, in perchlorates, where our DFT code's match a calculation with all the electrons."}, "notes": ["Sites are numbered by element in the order of the structure's list, and are given only where an element's atoms differ by 0.05 e or more.", "A Bader charge is not an oxidation state: in a salt it's usually smaller, and in an alloy it also counts how the atoms share the space.", "Our own script averages the atoms' charges, and gives any maximum of the density on a bond between two like atoms of a non-metal or metalloid to those atoms.", "Electrons between the atoms, as in an electride, count as an atom's unless the density has a maximum there.", "The values leave out spin–orbit coupling.", "The remaining notes are on the crystal's structure and ground state.", "r²SCAN can give a metal moments that are too large, or that the real one lacks, and can choose the wrong order."], "structure": {"cell": {"a": 7.481, "c": 9.189}, "sites": [["Sr", "3e", 0.5, 0, 0], ["Sr", "6i", 0.1749, 0.8251, 0.3213], ["Pb", "1a", 0, 0, 0], ["Pb", "2d", "1/3", "2/3", 0.6629], ["N", "2d", "1/3", "2/3", 0.1706]], "relaxed_in": "r²SCAN", "starting_structure": "a calculated one from the Alexandria database"}, "values": {"mean_charges_e": {"Sr": 1.26, "Pb": -2.31, "N": -2.01}, "charges_of_unlike_sites_e": {"Sr1": 1.33, "Sr2": 1.23}, "mean_basin_volumes_Å3": {"Sr": 22.8, "Pb": 63.6, "N": 20.4}, "electrons_outside_the_atoms_per_formula_unit": 0.42}, "ground_state": {"method": "r²SCAN", "program": "our DFT code", "energy_above_hull_meV_per_atom": 0, "magnetic_order": "ferromagnetic"}, "notes_on_the_results": {"notes": ["The density has maxima away from the nuclei, whose 0.42 electrons per formula unit belong to no atom.", "The remaining notes are on the crystal's structure and ground state.", "Spin–orbit coupling takes the ground state's density of states at the Fermi level from 0.47 to 0.34 per eV per atom."]}, "run_times": {"this_property": ["Our DFT code, r²SCAN single point with Bader charges (14 atoms, 288 k-points, spin-polarised): 24 s on 16 vCPUs (AMD EPYC)."]}}